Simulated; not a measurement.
{"formula": "Gd3GaCl3", "space_group": "Pm-3m", "property": "band gap", "method": {"name": "HSE06, without phonons or spin–orbit coupling", "program": "dft", "known_error": "In our tests HSE06 left no gap in two magnets that are measured to have one of about 1 eV or more."}, "notes": ["The calculation keeps the crystal's symmetry, so it could miss a gap that needs orbitals or charges to order, or atoms to pair.", "The remaining notes are on the crystal's structure and ground state.", "Without a U, r²SCAN+rVV10 can turn an insulating oxide or halide with moments into a metal."], "caution": "The crystal's structure or ground state is in some doubt; see the notes after the results.", "structure": {"cell": {"a": 5.656}, "sites": [["Gd", "3c", 0, 0.5, 0.5], ["Ga", "1b", 0.5, 0.5, 0.5], ["Cl", "3d", 0.5, 0, 0]], "relaxed_in": "r²SCAN+rVV10", "starting_structure": "a calculated one from the Alexandria database"}, "values": {"band_gap_eV": 0.0}, "ground_state": {"method": "r²SCAN+rVV10", "program": "dft", "energy_above_hull_meV_per_atom": 8, "band_gap_eV": 0.0, "magnetic_order": "antiferromagnetic"}, "notes_on_the_results": {"notes": ["The remaining notes are on the crystal's structure and ground state.", "r²SCAN+rVV10 can choose the wrong magnetic order in a metal."]}, "run_times": {"this_property": ["HSE06 single point with band energies (14 atoms, 75 k-points, bands at 5 k-points, spin-polarised): 2.2 min on 16 vCPUs (Intel Xeon).", "HSE06 single point with band energies (14 atoms, 75 k-points, bands at 5 k-points, spin-polarised): 1.9 min on 32 vCPUs (Intel Xeon).", "PBEsol+U single point, 2 runs (14 atoms, 8 k-points, spin-polarised): 6 to 8 s each on 4 vCPUs (Intel Xeon).", "PBEsol+U search for the lowest filling of the orbitals (14 atoms, 8 k-points, spin-polarised, light settings): 49 s on 4 vCPUs (Intel Xeon).", "Together these used 1.7 vCPU-hours."]}}